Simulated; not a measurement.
{"formula": "FrNp2F8", "space_group": "C2/m", "property": "magnetic ground state among collinear orders", "method": {"name": "r²SCAN+U (U = 1 eV on Np)", "program": "dft", "known_error": "Our tests don't give its error for the magnetic order of a compound of Np or Pu, and it can choose the wrong order, or give one to a crystal that really has none. Its competing phases and elements may have used any of our builds. Put on one zero, their energies agreed within 0.13 meV per atom in nine of ten, but about one magnetic run in fifty ended in another state."}, "notes": ["The moments are spins alone, and a site's is that within a sphere whose radius is about 0.4 of its atom's shortest bond.", "The values with spin–orbit coupling rest on a further run, with no atom moved and the spins started along c. All the others leave it out. A small change in an actinide's spin doesn't show that the coupling matters little.", "The polarisation is averaged over about 0.1 eV.", "Nearly all the compounds of Fr from which the hull is built are copies of like elements' compounds, so a missing competing phase is likelier than usual.", "The moments on neptunium are the spins alone, without the orbital moment, which opposes the spin and is usually as large or larger. The real moments on neptunium, and their order, may be quite different, or they may vanish."], "caution": "Some of these results are doubtful; see the notes after them.", "values": {"magnetic_order": "ferromagnetic", "kind_of_order_is_decided_in_this_method": false, "net_moment_μB_per_formula_unit": 7.0, "magnetisation_T": 0.44, "site_moments_μB": {"Np": 3.09}, "spin_polarisation_at_fermi_level_percent": 100, "whole_band_gap_of_the_insulating_spin_eV": 6.5, "with_spin_orbit": {"sizes_of_spin_moments_μB": {"Np": 2.96}, "net_spin_moment_μB_per_formula_unit": 6.74}, "without_it_on_the_same_k_points": {"sizes_of_spin_moments_μB": {"Np": 3.09}, "net_spin_moment_μB_per_formula_unit": 7.0}, "list_of_orders": [{"order": "parallel spins", "energy_meV_per_magnetic_atom": 0}, {"order": "spins opposed in none of the Np–Np pairs at 3.98 Å, none at 4.02 Å and all at 4.55 Å", "energy_meV_per_magnetic_atom": 1.4}, {"order": "spins opposed in none of the Np–Np pairs at 3.98 Å, half at 4.02 Å and none at 4.55 Å", "energy_meV_per_magnetic_atom": 1.4}, {"order": "spins opposed in none of the Np–Np pairs at 3.98 Å, half at 4.02 Å and all at 4.55 Å", "energy_meV_per_magnetic_atom": 2.8}]}, "structure": {"cell": {"a": 7.28, "b": 11.362, "c": 4.552, "beta": 97.31}, "sites": [["Fr", "2a", 0, 0, 0], ["Np", "4h", 0, 0.3251, 0.5], ["F", "4g", 0, 0.2798, 0], ["F", "4i", 0.4097, 0, 0.2506], ["F", "8j", 0.1889, 0.1527, 0.5622]], "relaxed_in": "r²SCAN+U (U = 1 eV on Np)", "starting_structure": "a guess, made by putting other elements into another crystal's structure, with its cell estimated from like compounds, by learned potentials and a fit to DFT's volumes"}, "ground_state": {"method": "r²SCAN+U", "program": "dft", "energy_above_hull_meV_per_atom": 16}, "notes_on_the_results": {"notes": ["By their coarse meshes of k-points, the list's energies can be several meV off.", "The magnetic order is undecided, since the lowest states are too close to rank with confidence. One of them has opposed spins and no net moment, and the values are for another. The pairs that F bridges at over 140° are Np–F–Np at 4.55 Å (155°).", "This is the lowest state found from 17 collinear starts. The list's distances and energies, per Np, are from rougher runs with fewer k-points, on the structure relaxed from parallel spins. With the two compared states relaxed and with the full k-points, the best other state lies 1.4 meV per Np higher. The list leaves out further states, from +3.6 up.", "An order of the f orbitals strains the crystal by up to 0.3% and shifts atoms by up to 0.03 Å, which is averaged out in the structure that is given.", "The electrons with a U may settle in several states, and this is the lowest that a search found in this cell. The orbitals with a U have less symmetry than the starting structure, and the atoms were free to follow. A run that starts from free atoms' orbitals, with high parallel spins, ends instead in another metallic state. Before DFT's relaxation, which may have begun from a structure that a learned potential had relaxed, that lies 5 meV per atom above the lowest state that a search of the orbitals finds.", "The ground state's Fermi level lies about 0.1 eV above a gap of about 0.9 eV, with 1 electron between them for every 11 atoms, and about 0.1 eV below a gap of about 1.5 eV, with 1 hole between them for every 11 atoms. It is a half-metal, with its gap in the minority spin.", "The crystal comes out as a metal with its U, which suits insulators: a U favours moments, and an order of charges or orbitals that would open a gap can be missed."]}}